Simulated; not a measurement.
{"formula": "C9H12ClN", "space_group": "P-1", "property": "Bader charges", "method": {"name": "r²SCAN+rVV10, with Bader's analysis of the density", "program": "our DFT code", "known_error": "In our tests on over 100 crystals, our DFT code's and VASP's mean charges of an element differed by 0.01 e in the median, and by about 0.3 e at most, in perchlorates, where our DFT code's match a calculation with all the electrons."}, "notes": ["Sites are numbered by element in the order of the structure's list, and are given only where an element's atoms differ by 0.05 e or more.", "A Bader charge is not an oxidation state: in a salt it's usually smaller, and in an alloy it also counts how the atoms share the space.", "Our own script averages the atoms' charges, and gives any maximum of the density on a bond between two like atoms of a non-metal or metalloid to those atoms.", "The remaining notes are on the crystal's structure and ground state.", "In a crystal of molecules, the gap in r²SCAN+rVV10 was typically 35 to 45% narrower than by G₀W₀ in our tests."], "structure": {"cell": {"a": 6.861, "b": 7.418, "c": 9.335, "alpha": 87.4, "beta": 83.05, "gamma": 67.58}, "sites": [["C", "2i", 0.0019, 0.2215, 0.3529], ["C", "2i", 0.1628, 0.0831, 0.124], ["C", "2i", 0.1782, 0.6305, 0.5592], ["C", "2i", 0.1791, 0.0948, 0.414], ["C", "2i", 0.186, 0.6578, 0.8634], ["C", "2i", 0.3418, 0.9597, 0.1812], ["C", "2i", 0.3501, 0.965, 0.3288], ["C", "2i", 0.3741, 0.714, 0.8299], ["C", "2i", 0.4282, 0.4166, 0.1876], ["H", "2i", 0.1319, 0.6713, 0.9792], ["H", "2i", 0.1465, 0.6451, 0.4467], ["H", "2i", 0.1453, 0.0916, 0.0095], ["H", "2i", 0.1785, 0.1056, 0.5298], ["H", "2i", 0.1951, 0.4841, 0.5981], ["H", "2i", 0.2188, 0.508, 0.8316], ["H", "2i", 0.3276, 0.6473, 0.5685], ["H", "2i", 0.2926, 0.3745, 0.2055], ["H", "2i", 0.3402, 0.8698, 0.8236], ["H", "2i", 0.3918, 0.5724, 0.1843], ["H", "2i", 0.4738, 0.8621, 0.111], ["H", "2i", 0.4918, 0.8699, 0.3746], ["N", "2i", -0.0009, 0.2118, 0.2082], ["Cl", "2i", 0.1005, 0.2349, 0.7753]], "relaxed_in": "r²SCAN+rVV10", "starting_structure": "a measured one from the Crystallography Open Database"}, "values": {"mean_charges_e": {"C": 0.1, "H": 0.1, "N": -1.32, "Cl": -0.79}, "charges_of_unlike_sites_e": {"C1": 0.46, "C2": 0.44, "C3": -0.05, "C4": -0.01, "C5": 0.25, "C6": 0.02, "C7": -0.02, "C8": -0.1, "C9": -0.07, "H1": 0.11, "H2": 0.09, "H3": 0.17, "H4": 0.14, "H5": 0.09, "H6": 0.11, "H7": 0.05, "H8": 0.05, "H9": 0.09, "H10": 0.05, "H11": 0.1, "H12": 0.1}, "mean_basin_volumes_Å3": {"C": 10.9, "H": 6.1, "N": 10.8, "Cl": 33.6}}, "ground_state": {"method": "r²SCAN+rVV10", "program": "our DFT code", "energy_above_hull_meV_per_atom": 194, "magnetic_order": "none"}, "run_times": {"this_property": ["Our DFT code, r²SCAN+rVV10 single point with Bader charges (46 atoms, 100 k-points): 14 s on 16 vCPUs (AMD EPYC)."]}}